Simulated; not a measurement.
{"formula": "VRuRhGa", "space_group": "F-43m", "property": "relaxed structure and formation energy", "method": {"name": "r²SCAN", "program": "dft", "known_error": "On magnetic metals in our tests, it missed measured formation enthalpies by 0.08 eV per atom and volumes by 2% on average. Its competing phases and elements may have used any of our builds. Put on one zero, their energies agreed within 0.13 meV per atom in nine of ten, but about one magnetic run in fifty ended in another state."}, "notes": ["A learned potential took the relaxation's first steps, and DFT finished it. No distortion of lower symmetry was looked for, except any that an order of spins or orbitals brings, so the crystal may be unstable against one.", "The hull is built from a list of measured and predicted phases of these elements, in the same method. Most of those were relaxed by a learned potential and then loosely by DFT, which in a few left the potential's cell as it was.", "In our tests the cohesive energies of 22 transition metals missed by 0.4 eV per atom on average, and a compound carries its elements' errors in proportion.", "The states at the Fermi level are averaged over about 0.1 eV.", "The formation energy is relative to bcc V, hcp Ru, fcc Rh and α-Ga.", "Our list of phases has no other structure of this formula, so none was compared.", "r²SCAN can give a metal moments that are too large, or that the real one lacks, and can choose the wrong order."], "values": {"formation_energy_eV_per_atom": -0.539, "energy_above_hull_meV_per_atom": 49, "cohesive_energy_eV_per_atom": 5.35, "band_gap_eV": 0.0, "states_at_fermi_level_per_eV_per_atom": 0.93, "unenhanced_sommerfeld_coefficient_mJ_per_K2_per_mol_of_atoms": 2.19, "density_g_per_cm3": 10.01, "volume_Å3_per_atom": 13.46, "magnetic_order": "ferromagnetic", "kind_of_order_is_decided_in_this_method": true, "net_moment_μB_per_formula_unit": 1.0, "dimensions_of_bonding": 3, "is_polar": false, "nearest_neighbours_Å": {"Ru–Ga": 2.6, "V–Rh": 2.6, "V–Ru": 2.6}, "neighbours": {"V": "4 Ru at 2.60 Å, 4 Rh at 2.60 Å and 6 Ga at 3.00 Å", "Ru": "4 V at 2.60 Å, 4 Ga at 2.60 Å and 6 Rh at 3.00 Å", "Rh": "4 V at 2.60 Å, 4 Ga at 2.60 Å and 6 Ru at 3.00 Å", "Ga": "4 Ru at 2.60 Å, 4 Rh at 2.60 Å and 6 V at 3.00 Å"}, "lowest_mixture_of_other_formulas": [{"formula": "Rh2VGa", "space_group": "I4/mmm", "share_of_atoms": 0.5, "formation_energy_eV_per_atom": -0.622, "structure_is_from": "OQMD"}, {"formula": "Ru2VGa", "space_group": "Fm-3m", "share_of_atoms": 0.5, "formation_energy_eV_per_atom": -0.554, "structure_is_from": "the Materials Project"}], "energy_above_that_mixture_meV_per_atom": 49}, "structure": {"cell": {"a": 5.994}, "sites": [["V", "4a", 0, 0, 0], ["Ru", "4c", 0.25, 0.25, 0.25], ["Rh", "4d", 0.75, 0.75, 0.75], ["Ga", "4b", 0.5, 0.5, 0.5]], "relaxed_in": "r²SCAN", "before_relaxation": {"source": "a calculated one from the Alexandria database", "space_group": "F-43m", "cell": {"a": 6.047}, "sites": [["V", "4a", 0, 0, 0], ["Ru", "4c", 0.25, 0.25, 0.25], ["Rh", "4d", 0.75, 0.75, 0.75], ["Ga", "4b", 0.5, 0.5, 0.5]]}}, "run_times": {"relaxation_and_ground_state": ["The learned potential PET-OMat, first guess at the structure, which DFT may not use (4 atoms): 9 s on 4 vCPUs (AMD EPYC).", "r²SCAN single point, 6 runs: from 5 s (4 atoms, 9×9×9 k-mesh, light settings) to 26 s (8 atoms, 512 k-points, spin-polarised, light settings) on 4 vCPUs (AMD EPYC), summing to 70 s.", "r²SCAN single point, 3 runs (spin-polarised): from 19 s (16 atoms, 256 k-points, light settings) to 59 s (16 atoms, 1,024 k-points) on 16 vCPUs (AMD EPYC), summing to 1.8 min.", "r²SCAN relaxation (4 atoms, 9×9×9 k-mesh, spin-polarised, 4 steps): 11 s on 4 vCPUs (AMD EPYC).", "r²SCAN relaxation, 3 runs (spin-polarised): from 12 s (4 atoms, 16×16×16 k-mesh, 3 steps) to 21 s (16 atoms, 200 k-points, 4 steps) on 16 vCPUs (AMD EPYC), summing to 46 s.", "r²SCAN single point with band energies (4 atoms, 16×16×16 k-mesh, bands at 145 k-points, spin-polarised): 23 s on 4 vCPUs (AMD EPYC).", "Together these used 48 vCPU-minutes."]}}